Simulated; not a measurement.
{"formula": "Ba3MgFe2O9", "space_group": "P-3m1", "property": "band gap", "method": {"name": "HSE06, without phonons or spin–orbit coupling", "program": "dft", "known_error": "In our tests HSE06 and r²SCAN disagreed on which magnets are half-metals, as on Co₂MnSi and Co₂FeSi, and we have no test of one spin's gap against measurement."}, "notes": ["Those differ slightly, which adds to the error of any difference between the runs, and can by itself fail a check.", "HSE06 exaggerates a metal's splitting of the spins, and can make a half-metal of one that really has no such gap, or no moments.", "The calculation keeps the crystal's symmetry, so it could miss a gap that needs orbitals or charges to order, or atoms to pair.", "The remaining notes are on the crystal's structure and ground state.", "r²SCAN+U can choose the wrong magnetic order, or give one to a crystal that really has none."], "caution": "Some of these results are doubtful; see the notes after them.", "structure": {"cell": {"a": 5.611, "c": 6.9}, "sites": [["Ba", "1a", 0, 0, 0], ["Ba", "2d", "1/3", "2/3", 0.3295], ["Mg", "1b", 0, 0, 0.5], ["Fe", "2d", "1/3", "2/3", 0.8278], ["O", "3e", 0.5, 0, 0], ["O", "6i", 0.1758, 0.8242, 0.6799]], "relaxed_in": "r²SCAN+U (U = 2.5 eV on Fe)", "starting_structure": "a calculated one from the Alexandria database"}, "values": {"band_gap_eV": 0.0, "gap_of_one_spin_eV": 2.17, "sizes_of_the_largest_moments_within_atomic_spheres_μB": {"Fe": 2.89}}, "ground_state": {"method": "r²SCAN+U", "program": "dft", "energy_above_hull_meV_per_atom": 87, "band_gap_eV": 0.0, "magnetic_order": "ferromagnetic"}, "notes_on_the_results": {"notes": ["It is a half-metal in HSE06: the minority spin has a gap of 2.17 eV, with the Fermi level about 0.1 eV above the gap's lower edge.", "In r²SCAN+U it isn't a half-metal.", "HSE06's run for the gap ends with other moments than the ground state's: the net moment per formula unit goes from 6.37 to 6.00 μB.", "The remaining notes are on the crystal's structure and ground state.", "The crystal comes out as a metal with its U, which suits insulators: a U favours moments, and an order of charges or orbitals that would open a gap can be missed."]}, "run_times": {"this_property": ["HSE06 single point with band energies (15 atoms, 100 k-points, bands at 6 k-points, spin-polarised): 94 s on 16 vCPUs (AMD EPYC).", "PBEsol+U single point, 6 runs (15 atoms, 18 k-points, spin-polarised): 9 to 17 s each on 4 vCPUs (AMD EPYC), summing to 68 s.", "PBEsol+U search for the lowest filling of the orbitals (15 atoms, 18 k-points, spin-polarised, light settings): 41 s on 4 vCPUs (AMD EPYC).", "HSE06 single point with band energies (15 atoms, 100 k-points, bands at 6 k-points, spin-polarised): 5.1 min on 16 vCPUs (AMD EPYC).", "Together these used 1.9 vCPU-hours."]}}